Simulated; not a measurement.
{"formula": "C11H14O3", "space_group": "P1", "property": "spin–orbit splittings at the band edges", "method": {"name": "r²SCAN with spin–orbit coupling", "program": "dft", "known_error": "In our tests on 11 semiconductors with no atom heavier than tellurium, r²SCAN's split-off energies were typically 5% under the measured ones (in Carrier and Wei, arXiv:cond-mat/0403409), while its gaps are usually too narrow, and its spin splittings have had only one test against measurement (Sakano et al., arXiv:1205.3005)."}, "notes": ["The bands, and so the gap, were made self-consistent with spin–orbit coupling, with no atom moved.", "Coordinates of k are in the reciprocal axes of the conventional cell.", "The remaining notes are on the crystal's structure and ground state.", "In a crystal of molecules, the gap in r²SCAN+rVV10 was typically 35 to 45% narrower than by G₀W₀ in our tests."], "structure": {"cell": {"a": 5.797, "b": 6.391, "c": 7.256, "alpha": 67.28, "beta": 84, "gamma": 66.7}, "sites": [["C", "1a", 0, 0, 0], ["C", "1a", -0.0108, 0.3121, 0.6952], ["C", "1a", 0.0121, 0.0684, 0.1771], ["C", "1a", 0.1431, 0.7229, 0.0862], ["C", "1a", 0.1585, 0.615, 0.9314], ["C", "1a", 0.2798, 0.9049, 0.2626], ["C", "1a", 0.3765, 0.6908, 0.1919], ["C", "1a", 0.4104, 0.9479, 0.3744], ["C", "1a", 0.7206, 0.3429, 0.7433], ["C", "1a", 0.7512, 0.0857, 0.8883], ["C", "1a", 0.7778, 0.9269, 0.7666], ["H", "1a", 0.0267, 0.6517, 0.2025], ["H", "1a", 0.2537, 0.415, 0.9908], ["H", "1a", 0.2524, 0.6927, 0.7985], ["H", "1a", 0.3292, 0.1088, 0.4142], ["H", "1a", 0.4518, 0.5126, 0.3157], ["H", "1a", 0.5274, 0.7047, 0.0893], ["H", "1a", 0.6023, 0.8224, 0.4294], ["H", "1a", 0.6005, 0.0796, 0.9911], ["H", "1a", 0.591, 0.9552, 0.7209], ["H", "1a", 0.6, 0.4146, 0.6095], ["H", "1a", 0.6524, 0.4767, 0.8152], ["H", "1a", 0.8785, 0.9841, 0.6306], ["H", "1a", 0.8786, 0.0143, 0.2843], ["H", "1a", 0.9646, 0.2641, 0.138], ["O", "1a", 0.0684, 0.4345, 0.5523], ["O", "1a", 0.1467, 0.1124, 0.8422], ["O", "1a", 0.906, 0.6708, 0.8734]], "relaxed_in": "r²SCAN+rVV10", "starting_structure": "a measured one from the Crystallography Open Database"}, "values": {"r²SCAN_gap_without_the_coupling_eV": 4.73, "r²SCAN_gap_with_the_coupling_eV": 4.72, "valence_top_at": "near k = (0.58, 0.33, 0.17)", "conduction_bottom_at": "near k = (0.52, 0.6, 0.33)", "valence_spin_splitting_meV": 1, "conduction_spin_splitting_meV": 0}, "ground_state": {"method": "r²SCAN+rVV10", "program": "dft", "energy_above_hull_meV_per_atom": 183, "magnetic_order": "none"}, "notes_on_the_results": {"notes": ["Without the coupling, neither edge is a threefold level that lies clear of the other bands, so no split-off energy is given.", "Spins at the valence edge: the band's two branches lie 1.3 meV apart. The edge is a valley away from the k-points at which time reversal makes them meet, so it has no linear coefficient.", "Spins at the conduction edge: the band's two branches lie within 1 meV of each other. The edge is a valley away from the k-points at which time reversal makes them meet, so it has no linear coefficient.", "The remaining notes are on the crystal's structure and ground state.", "Its volume ends 7% smaller than in the measured structure from which it began. The calculation leaves out thermal and zero-point expansion."]}, "run_times": {"this_property": ["r²SCAN single point, 2 runs (28 atoms): 8 s (48 k-points) and 13 s (180 k-points) on 16 vCPUs (AMD EPYC).", "r²SCAN single point with band energies, 3 runs (28 atoms, 48 k-points): from 8 s (bands at 40 k-points) to 11 s (bands at 181 k-points) on 16 vCPUs (AMD EPYC), summing to 27 s.", "r²SCAN+SOC single point with band energies (28 atoms, 48 k-points, with a search for the band edges over many further k-points): 40 s on 16 vCPUs (AMD EPYC).", "Together these used 23 vCPU-minutes."]}}